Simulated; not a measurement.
{"what": "Modifying a surface, as before an etch: Cl replaced by F, on Si₀.₅Ge₀.₅(100)-(2×1), with one Cl on each dimer atom", "coverage": "6 exchanges in the cell, which is 4.9 per nm², or 3/4 for each (1×1) cell of the unreconstructed face", "series": "The coverage changes, through 1, 2, 4, 6 and 8 in the cell.", "method": "Plane-wave PAW DFT in our DFT code, with a smooth cutoff centred on 570 eV, a Γ-centred 3×3 mesh, a dipole correction, and Gaussian smearing of 0.02 eV, extrapolated to zero. Slabs and gases were relaxed in r²SCAN+rVV10. RPBE, rev-vdW-DF2 and HSE06 are single points on the r²SCAN+rVV10 structures and lattice, and of those only rev-vdW-DF2 has dispersion. The cell keeps the untreated lattice, so a modified layer can be strained. Energies have no zero-point, thermal or spin–orbit terms, and none is a barrier. Each slab's energy had a search for lower electronic states, spin-polarised ones included (a lighter one in HSE06). Each gas is the lowest of a few shapes, in each functional's own lowest spin, which needn't be the measured ground state.", "starting_surface": "Cl₈Ge₂₈H₁₆Si₂₈, over 122.5 Å². The slab was cut from the bulk crystal, with 7 atomic layers and an H-capped back. The lowest 2 layers and their H are held. The alloy is one random arrangement, with each layer half Ge and every dimer Si–Ge, whereas Ge gathers at a real face.", "search": "Basin hopping with short anneals, on the learned potentials PET-MAD-XS and PET-MAD-S (1.6), which have no spin, tried 5,825 structures, with the added atoms on the surface, in its bonds and beneath it. From the lowest, 400 more were tried on another learned potential. The lowest structures at a neighbouring coverage (after a further search) were also tried here, first on a learned potential. The structure shown was missed by this coverage's own search, and found by a further search from a neighbouring coverage's lowest. The surface's own atoms could move, but none was added or lost beyond the exchange, which fixes only the net composition. A structure didn't count if a molecule had come off, if two like added atoms had bonded, if one lay among the held atoms, or if it stood over 6 Å above the starting top. In a rebuilt layer Si and Ge could change places, so its mean, and its step from a plain overlayer, can include that gain. DFT calculated 28 of them and relaxed 23, with PET-MAD-S choosing the optimiser's steps. The lowest in this cell needn't be the real surface's form, nor one that it can reach.", "known_errors": "This kind's check against measurements passed for structures, and missed for energies and levels. In r²SCAN+rVV10, 25 bond lengths of adatoms on metals, Si and Ge were off by a mean 1.3% (0.03 Å), and the commonest site was right in all 30 layers, though for I on Ni(100) the lowest structure was a rebuilt one, and not the measured overlayer. It overbound H, O, Cl and I on metals by a mean 12% of the bond to the free atom (0.41 eV in 14 cases, against a mark of 8%), and by 28% in the four with a halogen. On those 14, rev-vdW-DF2 erred by 12% and RPBE by 5%. They take the lowest calculated coverage, which can be below the measured one. In r²SCAN+rVV10, eight changes of a work function, ionisation energy or electron affinity were off by a mean 38% (0.51 eV, against a mark of 25%), and 11 of 12 measured signs were right. The largest error was 87% (2.6 eV), for O on diamond, where the search found a rebuilt layer that the real surface needn't have. No binding energy was checked on a semiconductor. Against nine measured enthalpies of reactions among main-group gases, the bare electronic energies were off by a mean 2% (0.16 eV) in r²SCAN+rVV10, 8% in RPBE, 5% in rev-vdW-DF2 and 2% in HSE06. Against four of tungsten's fluorides, which also lack spin–orbit coupling, r²SCAN+rVV10 overbound by a mean 7% (0.9 eV). Removal energies haven't been checked against measurements, and aren't etch rates. They can jump by several eV between coverages, with how well the hole heals. Of about 1,600 whose remaining atoms another calculation also reached, a fifth were over 10% lower with the rest in its lowest known form. RPBE's removal energies can be far below the others'. In one test each on Si, TiN and HfO₂, relaxing the slabs in RPBE at its own volume raised them by 1, 5 and 19% (up to 0.65 eV), which closed under a fifth of that difference. A second search, twice as hard and from another seed, ended over 0.05 eV a cell above or below the first in 3 of 78 plain overlayers, and in 33 of 76 rebuilt layers. Those 33 differed by a median 3% of the mean reaction energy (0.04 eV), and four by over 10%. On the same structures and one k-point, VASP differed from our DFT code by a mean 0.7% in both 173 reaction energies (0.01 eV) and 100 removal energies (0.03 eV). Lower structures can still have been missed. A rebuilt layer's shift of levels depends on the structure that its search ended in, which all the methods share. In 76 such layers a second search moved it by a mean 22% (0.24 eV) in r²SCAN+rVV10, and by up to 2 eV, with a change of sign. It moved 78 plain overlayers' shifts by a mean 4%, and seven of those by 0.05 to 0.5 eV.", "lowest_structure_in_r²SCAN+rVV10": "Back bonds broken in the cell, besides those of the atoms that were exchanged: 12. Added atoms that lie beneath a neighbour: 0. Atoms other than H, N, O, S and halogens that lie over 1.2 Å from the starting places that they best match: 2 Ge (up to 5.2 Å) and 3 Si (up to 4.7 Å; 1 lifted by over 1.5 Å, and at most 2.1). New bonds among the surface's own atoms: 4 Ge–Ge, 3 Si–Si and 3 Ge–Si.", "reaction_energies_eV (negative is downhill)": [{"reaction": "Cl(surface) + HF(g) → F(surface) + HCl(g)", "methods_on_its_sign": "they agree"}, {"reaction": "Cl(surface) + 1/2 F₂(g) → F(surface) + 1/2 Cl₂(g)", "methods_on_its_sign": "they agree"}], "taking_off_an_atom": {"about": "The energy to take one atom of the surface into the gas, alone or with ligands from within 5 Å. PET-MAD-S ranked up to 12 unlike atoms that have enough within that reach, mostly with only their own and the nearest others, and DFT relaxed what the easiest of those left behind. That had no further search, so each value is an upper bound on its reaction's energy in this cell. A lone atom was taken from a modified site. Bonds and moves are net changes, since a like atom can drop into the hole. Only these products were tried.", "from_this_surface": [{"leaves_as": "SiF₃(g)", "its_unpaired_electrons_in_r²SCAN+rVV10": 1, "energy_eV": {"r²SCAN+rVV10": 3.0, "RPBE": 2.4, "rev-vdW-DF2": 2.86, "HSE06": 2.81}, "methods_on_the_sign": "they agree", "bonds_cut": {"Ge–Si": 1}, "its_ligands": "It had 3 of its 3 ligands already.", "atoms_tried": 4, "largest_move_of_the_rest_Å": 0.06}, {"leaves_as": "SiF₄(g)", "its_unpaired_electrons_in_r²SCAN+rVV10": 0, "energy_eV": {"RPBE": 0.92, "rev-vdW-DF2": 1.35, "HSE06": 1.33}, "methods_on_the_sign": "they agree", "bonds_cut": {"Ge–Si": 1, "Si–F": 1}, "its_ligands": "It had 3 of its 4 ligands, and took 1 from other atoms.", "atoms_tried": 3, "largest_move_of_the_rest_Å": 0.56}, {"leaves_as": "GeF₄(g)", "its_unpaired_electrons_in_r²SCAN+rVV10": 0, "energy_eV": {"RPBE": 5.15, "rev-vdW-DF2": 5.86, "HSE06": 5.84}, "methods_on_the_sign": "they agree", "bonds_cut": {"Ge–Ge": 1, "Ge–Si": 3, "Si–F": 4}, "net_bonds_gained_by_the_rest": {"Ge–Si": 1, "Si–Si": 2}, "its_ligands": "It had none of its 4 ligands, and took 4 from other atoms.", "atoms_tried": 1, "largest_move_of_the_rest_Å": 2.34}], "from_the_starting_surface": [{"leaves_as": "SiCl(g)", "its_unpaired_electrons_in_r²SCAN+rVV10": 1, "energy_eV": {"r²SCAN+rVV10": 5.52, "RPBE": 4.19, "rev-vdW-DF2": 4.82, "HSE06": 5.25}, "methods_on_the_sign": "they agree", "bonds_cut": {"Ge–Si": 3}, "its_ligands": "It had 1 of its 1 ligand already.", "atoms_tried": 5, "largest_move_of_the_rest_Å": 1.07, "with_the_rest_in_its_lowest_known_form": {"about": "Another calculation reached a lower structure of the remaining atoms, from another starting surface on the same held atoms. Getting there from this one may take several hops, which weren't calculated.", "energy_eV": {"r²SCAN+rVV10": 4.73, "RPBE": 3.87, "rev-vdW-DF2": 4.17, "HSE06": 4.58}}}, {"leaves_as": "GeCl(g)", "its_unpaired_electrons_in_r²SCAN+rVV10": 1, "energy_eV": {"r²SCAN+rVV10": 5.09, "RPBE": 3.73, "rev-vdW-DF2": 4.45, "HSE06": 4.82}, "methods_on_the_sign": "they agree", "bonds_cut": {"Ge–Ge": 2, "Ge–Si": 1}, "its_ligands": "It had 1 of its 1 ligand already.", "atoms_tried": 6, "largest_move_of_the_rest_Å": 0.96, "with_the_rest_in_its_lowest_known_form": {"about": "Another calculation reached a lower structure of the remaining atoms, from another starting surface on the same held atoms. Getting there from this one may take several hops, which weren't calculated.", "energy_eV": {"r²SCAN+rVV10": 4.63, "RPBE": 3.32, "rev-vdW-DF2": 3.97, "HSE06": 4.39}}}]}, "the_modified_layer": {"about": "All in r²SCAN+rVV10, as means over each group. For the surface's own atoms, two numbers are the values before and after the modification. Bonds are judged by distance. A back bond joins two of the starting surface's atoms, other than H and terminal groups, and counts as broken once it's 25% longer or another atom has gone into it. ICOHP (more negative for a stronger covalent bond, and not a bond energy) and the bond order ICOBI come from our DFT code's own, still provisional projection, and compare only between bonds of the same elements. Bader's charges are left out where their basins are in doubt. Löwdin's depend on the projection, and show only trends.", "added_atoms": [{"atoms": "6 F, bonded to 1 Si", "height_over_those_Å": 0.82, "Bader_charge_e": -0.87, "Löwdin_charge_e": -0.46, "F–Si": {"length_Å": 1.588, "ICOHP_eV": -8.53, "ICOBI": 0.68}}], "lowest_and_highest_added_atom_over_the_starting_top_Å": [-1.15, 1.19], "mean_distance_to_the_nearest_like_added_atom_Å": {"F": 2.6}, "the_surface's_atoms": [{"atoms": "1 Si, bonded to 1 F of the added atoms", "rise_Å": -0.01, "Bader_charge_e": [0.94, 1.07], "change_of_Löwdin_charge_e": 0.36, "back_bonds_an_atom": {"before": 3.0, "kept": 3.0}, "kept_back_bonds": {"to": "Ge, Si", "length_Å": [2.398, 2.442], "ICOHP_eV": [-5.27, -5.2], "ICOBI": [0.861, 0.855]}}, {"atoms": "1 Si, bonded to 2 F of the added atoms", "rise_Å": 1.25, "Bader_charge_e": [0.28, 1.66], "change_of_Löwdin_charge_e": 1.19, "back_bonds_an_atom": {"before": 4.0, "kept": 1.0, "broken": 3.0, "new": {"Si": 1.0}}, "kept_back_bonds": {"to": "Ge", "length_Å": [2.401, 2.373], "ICOHP_eV": [-5.36, -5.8], "ICOBI": [0.884, 0.849]}}, {"atoms": "1 lifted Si, bonded to 3 F of the added atoms", "rise_Å": 2.11, "Bader_charge_e": [0.94, 2.61], "change_of_Löwdin_charge_e": 1.32, "back_bonds_an_atom": {"before": 3.0, "kept": 0.0, "broken": 3.0, "new": {"Ge": 1.0}}}], "broken_back_bonds_in_the_cell": 12}, "levels_eV": {"about": "The edges are the highest filled and lowest empty levels on the mesh, from the vacuum over the top face. The whole slab's are often states of its untreated back, so the upper half's take only levels with a third or more of their weight above about the starting slab's middle, and can jump by 1 eV or more as a level crosses that share. They are a thin slab's, which may be surface states, and aren't the bulk's ionisation energy or electron affinity.", "edges": {"r²SCAN+rVV10": {"before": {"whole_slab": [-6.29, -5.0], "upper_half": [-6.29, -5.0]}, "after": {"whole_slab": [-6.06, -5.46], "upper_half": [-6.06, -5.46]}}, "HSE06": {"before": {"whole_slab": [-6.58, -4.89], "upper_half": [-6.58, -4.89]}, "after": {"whole_slab": [-6.27, -5.39], "upper_half": [-6.27, -5.39]}}}, "rise_of_the_vacuum_level_over_the_held_atoms'_potential": {"RPBE": -0.27, "rev-vdW-DF2": -0.24, "HSE06": -0.29}}, "other_structures": {"others_that_r²SCAN+rVV10_relaxed_to_within_0.01_to_0.2_eV_a_cell": 2, "some_with_other_sites_or_bonds (which needn't be the next lowest)": [{"r²SCAN+rVV10_energy_above_this_one_eV_a_cell": 0.5, "added_atoms": "6 F bonded to 1 Si. Broken bonds of the surface's own: 5. New ones: 3."}, {"r²SCAN+rVV10_energy_above_this_one_eV_a_cell": 0.71, "added_atoms": "6 F bonded to 1 Si. Broken bonds of the surface's own: 5. New ones: 4."}, {"r²SCAN+rVV10_energy_above_this_one_eV_a_cell": 1.22, "added_atoms": "4 F bonded to 1 Si; 2 F bonded to 1 Ge. Broken bonds of the surface's own: 0."}]}, "structure": {"about": "Relaxed in r²SCAN+rVV10, in Cartesian Å, and without its 56 deepest atoms.", "cell": [[11.067, 0.0, 0.0], [0.0, 11.067, 0.0], [0.0, 0.0, 31.0]], "added": ["F 2.57 1.80 14.37", "F 3.34 4.13 13.74", "F 1.00 3.39 13.13", "F 5.29 0.09 12.64", "F 9.13 7.39 12.18", "F 7.33 9.21 12.02"], "others": ["Si 2.49 2.89 13.24", "Cl 2.72 8.34 13.01", "Cl 0.10 0.00 13.00", "Ge 5.98 5.24 11.48", "Si 8.27 8.25 11.15", "Si 4.95 0.47 11.12", "Ge 3.25 2.22 11.11", "Si 2.14 8.72 11.07", "Si 0.53 10.55 11.05", "Ge 7.82 3.72 10.73", "Ge 4.29 4.14 9.98", "Ge 6.89 1.47 9.98", "Ge 10.05 4.58 9.92", "Ge 9.72 9.65 9.89", "Ge 1.11 6.76 9.87", "Si 6.90 6.85 9.87", "Si 4.01 9.69 9.86", "Si 1.46 1.29 9.81"]}, "beyond_DFT": {"method": "The RPA is exact exchange and the random-phase approximation's correlation on PBEsol's orbitals, in our DFT code, as single points without spin on the r²SCAN+rVV10 structures, and rSE adds renormalised single excitations. The slabs have one shifted k-point, or 2×2 where that needed a large correction, and 10 Å or more of vacuum, and the response a cutoff of 200 eV, with our DFT code's own corrections for the mesh and that cutoff. A 2×2 mesh moved three such energies by at most 2%, and six with large corrections by 1 to 22% (about 0.02 eV at most). 400 eV moved three on Si(100) by about 1%. These values haven't been checked against measurements.", "k_mesh": "1×1", "reaction": "Cl(surface) + HF(g) → F(surface) + HCl(g)", "mean_from_the_starting_surface_eV": {"RPA": -0.17, "RPA+rSE": -0.2}}, "run_times": ["r²SCAN+rVV10 relaxation of the starting surface in our DFT code, with other functionals' single points (80 atoms): 622 s on 16 vCPUs (AMD EPYC).", "r²SCAN+rVV10 relaxations of a gas in our DFT code, with other functionals' single points, 9 runs (2 to 5 atoms): 69 to 1,851 s each on 8 vCPUs (AMD EPYC).", "relaxations with the treatment undone, on the learned potential PET-MAD-S (1.6): 101 s on 16 vCPUs (AMD EPYC 9755).", "r²SCAN+rVV10 relaxations of the surfaces that products leave behind, in our DFT code, with other functionals' single points (78 atoms): 17,823 s on 16 vCPUs (AMD EPYC 9755).", "HSE06 single points in our DFT code, from r²SCAN+rVV10's states (78 atoms): 5,052 s on 32 vCPUs (AMD EPYC 9755).", "a look for atoms to remove, on the learned potential PET-MAD-S (1.6): 67 s on 16 vCPUs (Intel Xeon).", "basin hopping on the learned potentials PET-MAD-XS and PET-MAD-S (1.6), 4 runs (80 atoms): 927 to 1,583 s each on 16 vCPUs (AMD EPYC, Intel Xeon).", "random changes to structures, with no calculation, 2 runs: 4 s each on 4 vCPUs (Intel Xeon).", "relaxations with a learned potential, and not DFT, 4 runs (80 atoms): 1 to 23 s each on one shared H100.", "r²SCAN+rVV10 relaxations of a coverage's candidates in our DFT code, with other functionals' single points, 3 runs (80 atoms): 1,069 to 8,240 s each on 16 vCPUs (AMD EPYC, AMD EPYC 9755, Intel Xeon 6975P-C).", "r²SCAN+rVV10 relaxations of the surfaces that products leave behind, in our DFT code, with other functionals' single points (75 atoms): 7,786 s on 32 vCPUs (Intel Xeon 6975P-C).", "HSE06 single points in our DFT code, from r²SCAN+rVV10's states (80 atoms): 149 s on one H100.", "a look for atoms to remove, on the learned potential PET-MAD-S (1.6): 45 s on 32 vCPUs (AMD EPYC 9755).", "the RPA on PBEsol's orbitals, in our DFT code, 3 runs (2 to 80 atoms): 12 to 69 s each on one H100.", "the RPA on PBEsol's orbitals, in our DFT code (2 atoms): 10 s on one H200."]}